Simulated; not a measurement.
{"molecule": "HfClBr2", "what": "How dibromochlorohafnium ionises, takes up an electron and breaks into ions, in the gas", "formula": "Br2ClHf", "about": "Each species is calculated as one molecule in vacuum, in its lowest form found. Molecules are chosen to fill series, and some have never been made.", "series": ["The ions of MClBr2, in the gas", "The ions of HfBr2X, in the gas", "The ions of HfClX2, in the gas", "The ions of HfClₙBr2, in the gas", "The ions of HfCl₃₋ₙBrₙ, in the gas", "The ions of HfClBrₙ, in the gas", "Ions by the loss of Cl from MClBr2, in the gas", "Ions by the loss of X from HfBr2X, in the gas", "Ions by the loss of Cl from HfClX2, in the gas", "Ions by the loss of Cl from HfCl₃₋ₙBrₙ, in the gas", "Ions by the loss of Cl from HfClBrₙ, in the gas", "Ions by the loss of Br from MClBr2, in the gas", "Ions by the loss of Br from HfBr2X, in the gas", "Ions by the loss of X from HfClX2, in the gas", "Ions by the loss of Br from HfClₙBr2, in the gas", "Ions by the loss of Br from HfCl₃₋ₙBrₙ, in the gas", "Ions by the loss of Br from HfClBrₙ, in the gas"], "method": {"program": "PySCF 2.15.1, with density fitting. Our own code converges most of its orbitals, by direct minimisation, moves the atoms, and does some of its sums in a faster order.", "structures": "Relaxed in ωB97X-D3(BJ) and def2-TZVP (def2-SVP on C and H past 12 atoms), with core potentials beyond Kr, and with diffuse s and p functions for an anion. Differences of its forces gave the harmonic vibrations. Hirshfeld's charges and spins rest on spherical, spin-restricted Hartree–Fock atoms in their ground configurations, with fractional fillings.", "search": "A neutral's shapes, conformers and spins were searched with the learned potential OrbMol-v2, and then with DFT. Each ion was relaxed in its likely spins, first in def2-SVP, from the neutral's structure, from forms that the potential proposed and, with up to 8 atoms, from stretched and bent ones. It's the lowest form that any start reached, even if its bonds changed. Other isomers weren't searched for, and may lie lower.", "energies": "Differences of single points on those structures, with all electrons and scalar relativity (X2C), in x2c-TZVPPall with diffuse s, p and d functions (on H, x2c-TZVPall with a diffuse s). Each electronic state is the lowest found in ωB97X-D3(BJ), and the other methods start from it. Open shells are unrestricted, and so is a singlet where that was found to lower it. The main method is ωB97M-V, whose VV10 term is added after convergence, and B2GP-PLYP is a double hybrid. Each species has the spin that is lowest in ωB97M-V, unless all three other functionals put another lower. PBE0, and r²SCAN more so, tend to spread a hole or an extra electron too widely, which makes such ions too stable. An anion counts only if it holds its electron, in ωB97M-V and at its own structure, since the energy of one that doesn't depends on the basis.", "CCSD(T)": "On BHandHLYP's determinant of the same state, in x2c-QZVPPall with diffuse s to f functions (on H, x2c-TZVPPall with diffuse s and p). The empty orbitals are cut to the natural ones with fillings over about 10⁻⁴, and MP2 adds the rest. The valence is correlated, with the outer core of groups 1 to 12 and the filled d shell of groups 13 and 14. It isn't extrapolated to a complete basis.", "shared_terms": "Every method's value includes the same spin–orbit shift, from two-component X2C with Boettger's screening, in a split-valence basis, with 30% exact and 70% non-collinear Slater exchange, whose spin part is scaled where a transition metal's spin would otherwise change. In tests that scaling itself lowered a state by up to 0.14 eV (2% of an ionisation energy), and which states had it isn't recorded. The shift can also miss much of a degenerate level's lowering, which matters most in small radicals of heavy metals. Adiabatic values and thresholds are for 0 K, with the same unscaled zero-point energies. Vertical ones have none. An affinity is positive where the anion lies below the neutral.", "neutrals_whose_search_was_refined_in_PBE0-D3(BJ)_in_dft": ["HfBr2"]}, "checks_against_measurements": ["On 24 measured vertical ionisation energies of transition metals' compounds (d⁰ and d¹⁰ halides and oxides, metallocenes and two carbonyls), ωB97M-V is off by a mean of 0.22 eV (2.3%), which passes the limit of 5% that was set beforehand, as do its trends. It had no case like this one, so this counts as unchecked.", "On 23 measured adiabatic ionisation energies of transition metals' compounds (small oxides, carbonyls, Cp compounds and three monofluorides), ωB97M-V is off by a mean of 0.22 eV (2.9%), which passes the limit of 5% that was set beforehand, as do its trends. It had no case like this one, so this counts as unchecked.", "On 36 measured adiabatic electron affinities of transition metals' compounds (mostly oxides and carbonyls, with only two halides), ωB97M-V is off by a mean of 0.20 eV (9.8%), which passes the limit of 12% that was set beforehand, as do its trends. It had no case like this one, so this counts as unchecked.", "On 14 measured vertical detachment energies (two thirds of them of metal halides' closed-shell anions), ωB97M-V is off by a mean of 0.13 eV (2.7%), but that is too few to judge. It gave no value for 1 more. Its mean signed error is -2.0%, and its largest is 0.22 eV. Its differences between related molecules are 17% off, and 5 of the 5 that are clearly not zero have the right sign. The other methods' mean errors are PBE0-D3(BJ) 11.1% on 14, r²SCAN-D4 15.0% on 14, B2GP-PLYP-D3(BJ) 5.4% on 14, CCSD(T) 1.2% on 14.", "On 16 measured thresholds of dissociative ionisation (of halomethanes, three hydrides and three carbonyls), ωB97M-V is off by a mean of 0.25 eV (2.1%), which passes the limit of 3% that was set beforehand, as do its trends. It had no case like this one, so this counts as unchecked.", "Vertical affinities and the other thresholds have no check of their own."], "check_of_the_search": "120 of these molecules, of up to 25 atoms, were drawn at random and calculated again from other starts, with twice the search. Of 63 main-group ones, 59 kept their ionisation energies and adiabatic affinity within 0.05 eV (about 0.5% of an ionisation energy), and in 1 a value changed by over 0.2 eV or only one search found the ion. Of 57 with a transition metal, 54 kept their ionisation energies and adiabatic affinity within 0.05 eV (about 0.5% of an ionisation energy), and in none a value changed by over 0.2 eV or only one search found the ion.", "check_in_a_second_code": "Psi4 1.11 repeated ωB97M-V's single points for 56 small molecules drawn at random, from its own first guess and with no search for the electronic state. Of 99 adiabatic ionisation energies and affinities, 88 agree within 0.02 eV (about 0.2% of an ionisation energy, or 1% of an affinity), and 9 differ by over 0.1 eV. In 8 of those Psi4's total energies are the higher, as they would be if it stopped in a higher state. The median difference is 0.3 meV. ", "doubts": ["Some of these results are doubtful; see the notes after them."], "ionisation": {"vertical_ionisation_energy": {"eV": {"ωB97M-V": 7.9, "PBE0-D3(BJ)": 7.88, "r²SCAN-D4": 7.93, "B2GP-PLYP-D3(BJ)": 7.82, "CCSD(T)": 7.84}, "agreement": "They agree on its sign, and span 0.11 eV (1% of ωB97M-V's).", "of_which_eV": {"spin–orbit": 0.01}}, "adiabatic_ionisation_energy": {"eV": {"ωB97M-V": 7.67, "PBE0-D3(BJ)": 7.61, "r²SCAN-D4": 7.64, "B2GP-PLYP-D3(BJ)": 7.59, "CCSD(T)": 7.66}, "agreement": "They agree on its sign, and span 0.08 eV (1% of ωB97M-V's).", "of_which_eV": {"zero-point": 0.01, "spin–orbit": -0.02}}, "the_ion's_relaxation_from_the_neutral's_structure_in_ωB97M-V_eV": -0.22, "the_orbital_that_is_emptied_in_ωB97M-V": {"percent_on": {"Hf 5d": 64, "Hf 6s": 28, "beyond the free atoms' filled and partly filled shells": 8}, "rms_radius_Å": 1.6, "without_that_electron_it_is_a": "singlet"}}, "attachment": {"vertical_electron_affinity": {"eV": {"ωB97M-V": 1.33, "PBE0-D3(BJ)": 1.21, "r²SCAN-D4": 1.11, "B2GP-PLYP-D3(BJ)": 1.32, "CCSD(T)": 1.42}, "agreement": "They agree on its sign, and span 0.31 eV (23% of ωB97M-V's).", "of_which_eV": {"spin–orbit": 0.02}}, "adiabatic_electron_affinity": {"eV": {"ωB97M-V": 1.37, "PBE0-D3(BJ)": 1.22, "r²SCAN-D4": 1.13, "B2GP-PLYP-D3(BJ)": 1.35, "CCSD(T)": 1.48}, "agreement": "They agree on its sign, and span 0.35 eV (26% of ωB97M-V's).", "of_which_eV": {"zero-point": 0.01, "spin–orbit": 0.02}}, "anion's_vertical_detachment_energy": {"eV": {"ωB97M-V": 1.47, "PBE0-D3(BJ)": 1.34, "r²SCAN-D4": 1.24, "B2GP-PLYP-D3(BJ)": 1.45, "CCSD(T)": 1.56}, "agreement": "They agree on its sign, and span 0.32 eV (22% of ωB97M-V's).", "of_which_eV": {"spin–orbit": 0.03}}, "the_ion's_relaxation_from_the_neutral's_structure_in_ωB97M-V_eV": -0.03, "the_extra_electron's_orbital_in_the_relaxed_anion_in_ωB97M-V": {"percent_on": {"Hf 5d": 54, "Hf 6s": 39, "beyond the free atoms' filled and partly filled shells": 6}, "rms_radius_Å": 2.0, "without_that_electron_it_is_a": "doublet"}}, "breaking": {"a_threshold_is": "The least energy that an electron has to bring, for two parts at rest in their lowest forms. An ion can appear later than that, since no barrier or rate of breaking is calculated, and attachment happens only at the molecule's resonances, which aren't calculated either. A negative threshold means that the step gives out energy. To break a bond into neutrals or an ion pair, an electron usually has to excite the molecule first, which can take several eV more than the energy given. Only the breaks that are listed were calculated, and another, such as one within a ligand or the loss of H2 or HX, may need less.", "breaks": [{"parts": [{"species": "HfBr2", "name": "hafnium dibromide", "spins": {"HfBr2": "singlet", "HfBr2⁺": "doublet", "HfBr2⁻": "doublet"}, "in_ωB97M-V_eV": {"adiabatic ionisation energy": 7.57, "adiabatic electron affinity": 1.35}}, {"species": "Cl", "name": "chlorine atom", "spins": {"Cl": "doublet", "Cl⁺": "triplet", "Cl⁻": "singlet"}, "in_ωB97M-V_eV": {"adiabatic ionisation energy": 12.99, "adiabatic electron affinity": 3.59}}], "thresholds": [{"bond dissociation energy at 0 K": "HfClBr2 → HfBr2 + Cl", "eV": {"ωB97M-V": 5.05, "PBE0-D3(BJ)": 5.23, "r²SCAN-D4": 5.4, "B2GP-PLYP-D3(BJ)": 5.2, "CCSD(T)": 5.11}, "agreement": "They agree on its sign, and span 0.35 eV (7% of ωB97M-V's).", "of_which_eV": {"zero-point": -0.03, "spin–orbit": -0.09}}, {"dissociative ionisation": "e⁻ + HfClBr2 → HfBr2⁺ + Cl + 2 e⁻", "eV": {"ωB97M-V": 12.62, "PBE0-D3(BJ)": 12.52, "r²SCAN-D4": 12.64, "B2GP-PLYP-D3(BJ)": 12.53, "CCSD(T)": 12.61}, "agreement": "They agree on its sign, and span 0.12 eV (1% of ωB97M-V's).", "of_which_eV": {"zero-point": -0.03, "spin–orbit": -0.05}, "dissociation_energy_of_HfClBr2⁺_into_these_in_ωB97M-V_eV": 4.95}, {"dissociative ionisation": "e⁻ + HfClBr2 → HfBr2 + Cl⁺ + 2 e⁻", "eV": {"ωB97M-V": 18.03, "PBE0-D3(BJ)": 18.2, "r²SCAN-D4": 18.43, "B2GP-PLYP-D3(BJ)": 18.09, "CCSD(T)": 18.01}, "agreement": "They agree on its sign, and span 0.42 eV (2% of ωB97M-V's).", "of_which_eV": {"zero-point": -0.03, "spin–orbit": -0.06}, "dissociation_energy_of_HfClBr2⁺_into_these_in_ωB97M-V_eV": 10.37}, {"dissociative attachment": "e⁻ + HfClBr2 → HfBr2⁻ + Cl", "eV": {"ωB97M-V": 3.7, "PBE0-D3(BJ)": 3.88, "r²SCAN-D4": 4.1, "B2GP-PLYP-D3(BJ)": 3.77, "CCSD(T)": 3.66}, "agreement": "They agree on its sign, and span 0.44 eV (12% of ωB97M-V's).", "of_which_eV": {"zero-point": -0.04, "spin–orbit": -0.14}, "dissociation_energy_of_HfClBr2⁻_into_these_in_ωB97M-V_eV": 5.07}, {"dissociative attachment": "e⁻ + HfClBr2 → HfBr2 + Cl⁻", "eV": {"ωB97M-V": 1.46, "PBE0-D3(BJ)": 1.71, "r²SCAN-D4": 1.83, "B2GP-PLYP-D3(BJ)": 1.69, "CCSD(T)": 1.58}, "agreement": "They agree on its sign, and span 0.37 eV (25% of ωB97M-V's).", "of_which_eV": {"zero-point": -0.03, "spin–orbit": -0.05}, "dissociation_energy_of_HfClBr2⁻_into_these_in_ωB97M-V_eV": 2.83}, {"ion pair": "e⁻ + HfClBr2 → HfBr2⁺ + Cl⁻ + e⁻", "eV": {"ωB97M-V": 9.03, "PBE0-D3(BJ)": 9.0, "r²SCAN-D4": 9.07, "B2GP-PLYP-D3(BJ)": 9.02, "CCSD(T)": 9.08}, "agreement": "They agree on its sign, and span 0.08 eV (1% of ωB97M-V's).", "of_which_eV": {"zero-point": -0.03, "spin–orbit": -0.01}}]}, {"parts": [{"species": "HfClBr", "name": "bromochlorohafnium", "spins": {"HfClBr": "singlet", "HfClBr⁺": "doublet", "HfClBr⁻": "doublet"}, "in_ωB97M-V_eV": {"adiabatic ionisation energy": 7.62, "adiabatic electron affinity": 1.3}}, {"species": "Br", "name": "bromine atom", "spins": {"Br": "doublet", "Br⁺": "triplet", "Br⁻": "singlet"}, "in_ωB97M-V_eV": {"adiabatic ionisation energy": 11.71, "adiabatic electron affinity": 3.23}}], "thresholds": [{"bond dissociation energy at 0 K": "HfClBr2 → HfClBr + Br", "eV": {"ωB97M-V": 4.27, "PBE0-D3(BJ)": 4.56, "r²SCAN-D4": 4.74, "B2GP-PLYP-D3(BJ)": 4.56, "CCSD(T)": 4.41}, "agreement": "They agree on its sign, and span 0.47 eV (11% of ωB97M-V's).", "of_which_eV": {"zero-point": -0.03, "spin–orbit": -0.19}}, {"dissociative ionisation": "e⁻ + HfClBr2 → HfClBr⁺ + Br + 2 e⁻", "eV": {"ωB97M-V": 11.89, "PBE0-D3(BJ)": 11.91, "r²SCAN-D4": 12.03, "B2GP-PLYP-D3(BJ)": 11.95, "CCSD(T)": 11.97}, "agreement": "They agree on its sign, and span 0.14 eV (1% of ωB97M-V's).", "of_which_eV": {"zero-point": -0.02, "spin–orbit": -0.15}, "dissociation_energy_of_HfClBr2⁺_into_these_in_ωB97M-V_eV": 4.22}, {"dissociative ionisation": "e⁻ + HfClBr2 → HfClBr + Br⁺ + 2 e⁻", "eV": {"ωB97M-V": 15.98, "PBE0-D3(BJ)": 16.31, "r²SCAN-D4": 16.56, "B2GP-PLYP-D3(BJ)": 16.23, "CCSD(T)": 16.09}, "agreement": "They agree on its sign, and span 0.58 eV (4% of ωB97M-V's).", "of_which_eV": {"zero-point": -0.03, "spin–orbit": -0.24}, "dissociation_energy_of_HfClBr2⁺_into_these_in_ωB97M-V_eV": 8.31}, {"dissociative attachment": "e⁻ + HfClBr2 → HfClBr⁻ + Br", "eV": {"ωB97M-V": 2.97, "PBE0-D3(BJ)": 3.25, "r²SCAN-D4": 3.47, "B2GP-PLYP-D3(BJ)": 3.17, "CCSD(T)": 3.02}, "agreement": "They agree on its sign, and span 0.50 eV (17% of ωB97M-V's).", "of_which_eV": {"zero-point": -0.03, "spin–orbit": -0.24}, "dissociation_energy_of_HfClBr2⁻_into_these_in_ωB97M-V_eV": 4.34}, {"dissociative attachment": "e⁻ + HfClBr2 → HfClBr + Br⁻", "eV": {"ωB97M-V": 1.04, "PBE0-D3(BJ)": 1.3, "r²SCAN-D4": 1.42, "B2GP-PLYP-D3(BJ)": 1.33, "CCSD(T)": 1.15}, "agreement": "They agree on its sign, and span 0.38 eV (37% of ωB97M-V's).", "of_which_eV": {"zero-point": -0.03, "spin–orbit": -0.03}, "dissociation_energy_of_HfClBr2⁻_into_these_in_ωB97M-V_eV": 2.41}, {"ion pair": "e⁻ + HfClBr2 → HfClBr⁺ + Br⁻ + e⁻", "eV": {"ωB97M-V": 8.66, "PBE0-D3(BJ)": 8.65, "r²SCAN-D4": 8.71, "B2GP-PLYP-D3(BJ)": 8.72, "CCSD(T)": 8.71}, "agreement": "They agree on its sign, and span 0.07 eV (1% of ωB97M-V's).", "of_which_eV": {"zero-point": -0.02, "spin–orbit": 0.0}}]}], "notes": ["In ωB97M-V the lowest dissociative ionisation here is e⁻ + HfClBr2 → HfClBr⁺ + Br + 2 e⁻, at 11.89 eV. It's the lowest in the other methods too.", "In ωB97M-V the lowest dissociative attachment here is e⁻ + HfClBr2 → HfClBr + Br⁻, at 1.04 eV. It's the lowest in the other methods too."]}, "structures": [{"species": "HfClBr2", "spin": "doublet", "⟨S²⟩_in_ωB97M-V": 0.75, "starts_relaxed": {"by the learned potential": 16, "by DFT": 5}, "in_ωB97X-D3(BJ)": {"parts": [{"part": "Hf", "count": 1, "Hirshfeld_charge_e": 0.51, "Hirshfeld_spin": 0.95}, {"part": "Cl", "count": 1, "distances_Å": {"Hf–Cl": 2.322}, "Hirshfeld_charge_e": -0.19, "Hirshfeld_spin": 0.02}, {"part": "Br", "count": 2, "distances_Å": {"Hf–Br": 2.469}, "Hirshfeld_charge_e": -0.16, "Hirshfeld_spin": 0.02}], "angles_degrees": {"Br–Hf–Br": [121], "Br–Hf–Cl": [120]}, "zero_point_energy_eV": 0.068, "harmonic_wavenumbers_cm⁻¹": "44 56 74 249 285 390", "atoms_Å": "Hf 0.000 0.000 0.000; Cl 0.530 -2.258 0.116; Br -2.247 0.693 -0.753; Br 1.689 1.688 0.626"}}, {"species": "HfClBr2⁺", "spin": "singlet", "spins_relaxed": ["singlet", "triplet"], "starts_relaxed": {"by the learned potential": 24, "by DFT": 9}, "in_ωB97X-D3(BJ)": {"parts": [{"part": "Hf", "count": 1, "Hirshfeld_charge_e": 0.98}, {"part": "Cl", "count": 1, "distances_Å": {"Hf–Cl": 2.255}, "Hirshfeld_charge_e": -0.03}, {"part": "Br", "count": 2, "distances_Å": {"Hf–Br": 2.395}, "Hirshfeld_charge_e": 0.03}], "angles_degrees": {"Br–Hf–Br": [111], "Br–Hf–Cl": [111]}, "zero_point_energy_eV": 0.081, "harmonic_wavenumbers_cm⁻¹": "59 77 95 299 324 448", "atoms_Å": "Hf 0.000 0.000 0.000; Cl 0.705 -2.057 -0.596; Br -1.851 0.712 -1.343; Br 1.790 1.589 -0.068"}}, {"species": "HfClBr2⁻", "spin": "singlet", "spins_relaxed": ["singlet", "triplet"], "electronic_energies_of_other_low_spins_over_this_one_eV": {"triplet": {"ωB97M-V": 0.42, "PBE0-D3(BJ)": 0.23, "r²SCAN-D4": 0.16, "B2GP-PLYP-D3(BJ)": 0.48}}, "starts_relaxed": {"by the learned potential": 40, "by DFT": 16}, "in_ωB97X-D3(BJ)": {"parts": [{"part": "Hf", "count": 1, "Hirshfeld_charge_e": -0.04}, {"part": "Cl", "count": 1, "distances_Å": {"Hf–Cl": 2.375}, "Hirshfeld_charge_e": -0.31}, {"part": "Br", "count": 2, "distances_Å": {"Hf–Br": 2.53}, "Hirshfeld_charge_e": -0.32}], "angles_degrees": {"Br–Hf–Br": [122], "Br–Hf–Cl": [119]}, "zero_point_energy_eV": 0.056, "harmonic_wavenumbers_cm⁻¹": "30 43 61 209 232 328", "atoms_Å": "Hf 0.000 0.000 0.000; Cl 0.529 -2.313 0.117; Br -2.307 0.688 -0.776; Br 1.763 1.691 0.657"}}], "notes_on_the_results": {"doubts": ["In ωB97M-V, HfBr2 is a mixture of spins (⟨S²⟩ is 0.19, against 0.00 for a pure singlet), and no energy is corrected for that.", "In ωB97M-V, HfClBr is a mixture of spins (⟨S²⟩ is 0.17, against 0.00 for a pure singlet), and no energy is corrected for that."]}, "run_times": ["search over shapes, conformers and spins, with the learned potential OrbMol-v2, 2 runs (3 to 4 atoms): 12 to 15 s each on 4 vCPUs (AMD EPYC).", "ωB97X-D3(BJ) relaxations of a neutral species, with its vibrations, and its single points in four functionals and with spin–orbit coupling, and its ions at that structure, its Hartree–Fock orbitals and its dipole in small fields, in PySCF (4 atoms): 574 s on 8 vCPUs (AMD EPYC).", "CCSD(T) in a quadruple-zeta basis, in PySCF, 6 runs (4 atoms): 119 to 532 s each on 16 vCPUs (AMD EPYC, Intel Xeon).", "search over the ions' shapes, conformers and spins, with the learned potential OrbMol-v2, 3 runs (3 to 4 atoms): 13 to 20 s each on 4 vCPUs (AMD EPYC).", "ωB97X-D3(BJ) relaxations of a cation, with its vibrations, and its single points in four functionals and with spin–orbit coupling, in PySCF (4 atoms): 591 s on 8 vCPUs (AMD EPYC).", "ωB97X-D3(BJ) relaxations of an anion, with its vibrations, and its single points in four functionals and with spin–orbit coupling, in PySCF (4 atoms): 888 s on 8 vCPUs (AMD EPYC).", "ωB97X-D3(BJ) relaxations of a neutral species, with its vibrations, and its single points in four functionals and with spin–orbit coupling, and its ions at that structure, its Hartree–Fock orbitals and its dipole in small fields, in PySCF, 4 runs (1 to 3 atoms): 18 to 886 s each on 4 vCPUs (AMD EPYC).", "CCSD(T) in a quadruple-zeta basis, in PySCF, 6 runs (3 atoms): 160 to 815 s each on 8 vCPUs (AMD EPYC, Intel Xeon).", "ωB97X-D3(BJ) relaxations of a cation, with its vibrations, and its single points in four functionals and with spin–orbit coupling, in PySCF, 4 runs (1 to 3 atoms): 14 to 650 s each on 4 vCPUs (AMD EPYC).", "ωB97X-D3(BJ) relaxations of an anion, with its vibrations, and its single points in four functionals and with spin–orbit coupling, in PySCF, 4 runs (1 to 3 atoms): 13 to 735 s each on 4 vCPUs (AMD EPYC).", "CCSD(T) in a quadruple-zeta basis, in PySCF, 6 runs (1 atoms): 6 to 16 s each on 4 vCPUs (AMD EPYC)."]}